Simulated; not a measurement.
{"material": "A free film of anatase (I4₁/amd) TiO2 with (101) faces, 6 layers of cations thick, in a 2×1 cell, at its crystal's own lattice, bare", "series": ["A free film of anatase (I4₁/amd) TiO2 with (101) faces, 6 layers of cations thick, at its crystal's own lattice, bare. What changes is the cell, in which a larger one allows more reconstructions."], "method": "Plane-wave PAW DFT in VASP 6.6.1, with static nuclei and a 600 eV cutoff, on a neutral periodic film of Ti24O48 with 14 Å of vacuum and a dipole correction. It was cut from the crystal's r²SCAN+rVV10 structure (indexed on a cell of 3.775, 3.775 and 9.530 Å at 90.0°, 90.0° and 90.0°), with a face of 7.549 × 5.462 Å at 69.8°. Energies are on a 1×3 k-mesh that is shifted off Γ. Levels are on a 2×2 one with Γ, which can miss a band's edge, and so are HSE06's energies, as differences from r²SCAN+rVV10's. One-shot HSE06 is HSE06's energy and levels on r²SCAN+rVV10's orbitals, without self-consistency. There is no vibrational energy, substrate or electrode. The learned potential PET-MAD, with an electrostatic term of ours, relaxed 369 arrangements of a face on 2 cuts of the crystal, with the inside held, and then 19 whole films. With its steps, r²SCAN+rVV10 relaxed 1 structure. No larger cell was searched, and no other phase unless the film fell into it. Every atom was free, with no symmetry. The other functionals' values are single points on that structure and on its crystal's. By our own marks, a film keeps its phase if at most a twentieth of its middle layers' bonds break, as few are new, and as vectors they lie within 0.35 Å of the crystal's on average. A bond that moves by over 1.2 Å counts as broken.", "known_errors": ["r²SCAN+rVV10's bare surface energies, as means over Wulff shapes, against 17 measured on oxides, nearly all by calorimetry on powders: 28% off on average (our mark is 25%), and 7 are too large in size; the changes between them are 79% off (mark 50%), and 37 of 49 go the right way. This missed our marks. The measurements disagree too: monoclinic ZrO2 has 3.45 J/m² by its heat of solution (Radha et al., 2009), and 1.93 by that of adsorbing water (Drazin and Castro, 2015).", "r²SCAN+rVV10's shifts of the outer atoms, against 18 from diffraction on TiO2, Al2O3, MgO and ZnO: 64% off on average (our mark is 40%), and 12 are too large in size; 16 of 18 have the right sign. This missed our marks.", "The crystals' ionisation energies in HSE06, one-shot or self-consistent, against 9 from photoemission on oxides and GaN: 7% off on average (our mark is 10%), and 3 are too large in size; the changes between them are 71% off (mark 50%), and 24 of 27 go the right way. This missed our marks.", "A search with twice the effort, from another seed, found a lower form, by over 0.02 J/m², in 0 of 40 bare films that keep their phase. The largest gain was 0.00 J/m², or 0% of their mean surface energy.", "The records give the forms so found, but a film with no such start may have missed as much.", "In PBEsol, Quantum ESPRESSO's energies for each area differ from VASP's by 1.1% on average, in 82 of our bare films.", "On average over the 83 of our bare TiO2 films that had both, one-shot HSE06 differs from self-consistent HSE06 by 1.2% in the energy for each area, -0.04 eV (-0.4%) in the ionisation energy and +0.40 eV (+10.1%) in the gap.", "All these functionals put the anatase, brookite and α-PbO₂-type crystals under rutile, but calorimetry has the first two 27 and 7 meV per cation over it (Ranade et al., 2002), so comparisons of TiO2's phases are biased against rutile."], "thickness_at_the_crystal's_density_nm": 2.11, "r²SCAN+rVV10_phase": "Of the 60 bonds that its middle has as cut, it has broken 0, and it has made 0 new. As vectors they lie 0.06 Å from the crystal's. The coordination there is 5.9. So it keeps its phase.", "energies": {"about": "The film's energy over that of its crystal, for the area of its two faces, so it's their mean.", "surface_energy_J_per_m2": {"r²SCAN+rVV10": 0.858, "r²SCAN": 0.68, "PBEsol": 0.598, "LDA": 0.798, "one-shot HSE06": 0.587, "spread_as_percent_of_the_main_value": 32}, "the_compound's_usual_phase": "rutile (P4₂/mnm)", "the_film's_energy_over_that_phase's_crystal_meV_per_cation": {"r²SCAN+rVV10": 168.4, "r²SCAN": 94.3, "PBEsol": 57.0, "LDA": 124.7, "one-shot HSE06": 27.7}, "its_own_crystal's_part_of_that_meV_per_cation": {"r²SCAN+rVV10": -4.3, "r²SCAN": -42.5, "PBEsol": -63.4, "LDA": -35.8, "one-shot HSE06": -90.5}}, "r²SCAN+rVV10_stress": {"about": "The film's stress beyond its crystal's, as the mean of its two faces. It's positive where a face would shrink, and x is along the cell's first axis.", "surface_stress_N_per_m": {"xx": 2.33, "yy": 0.46, "xy": 0.0}}, "levels_eV": {"the_top's_vacuum_over_the_bottom's": {"r²SCAN+rVV10": -0.01, "r²SCAN": -0.01, "PBEsol": -0.01, "LDA": -0.01}, "about_the_edges": "Against the vacuum beside each face. The film's own edges are its last filled and first empty levels, wherever in the film they lie. The crystal's edges are those of the bulk, placed by the mean potential at the middle layers' cations, so they leave out surface states and confinement.", "the_film's_own_edges": {"r²SCAN+rVV10": {"top": {"ionisation_energy": 7.69, "electron_affinity": 5.09}, "bottom": {"ionisation_energy": 7.7, "electron_affinity": 5.1}, "gap": 2.6}, "one-shot HSE06": {"top": {"ionisation_energy": 8.38, "electron_affinity": 4.28}, "bottom": {"ionisation_energy": 8.39, "electron_affinity": 4.29}, "gap": 4.11}}, "the_crystal's_edges": {"r²SCAN+rVV10": {"top": {"ionisation_energy": 7.73, "electron_affinity": 5.19}, "bottom": {"ionisation_energy": 7.74, "electron_affinity": 5.2}, "gap": 2.54}, "one-shot HSE06": {"top": {"ionisation_energy": 8.44, "electron_affinity": 4.38}, "bottom": {"ionisation_energy": 8.45, "electron_affinity": 4.39}, "gap": 4.06}}}, "r²SCAN+rVV10_structure": {"about": "Coordinations are Hoppe's effective ones, with their weighted bond lengths. An anion's charge is Bader's, with its hydrogens'. A face's anions are those down to 1.2 Å under its outer layer of cations.", "space_group_within_0.05_A": "C2/m", "its_cut_leaves_two_like_faces": true, "the_crystal": {"coordination": 6.0, "bond_A": 1.945, "bader_charge_e": 2.36, "anions": ["8 O on 3 cations at 1.95 Å, -1.18 e"]}, "layers_of_cations_from_the_top": {"coordination": [5.1, 5.9, 5.9, 5.9, 5.9, 5.1], "bond_A": [1.918, 1.943, 1.944, 1.944, 1.943, 1.918], "bader_charge_e": [2.3, 2.35, 2.36, 2.36, 2.35, 2.3]}, "spacings_between_them_A": [3.519, 3.498, 3.498, 3.498, 3.519], "their_changes_from_the_crystal's_percent": [0.3, -0.3, -0.3, -0.3, 0.3], "each_face's_anions_and_any_foreign_ones_inside": {"top": ["2 O on 2 cations at 1.83 Å, -1.03 e", "4 O on 3 cations at 1.97 Å, -1.21 e"], "bottom": ["2 O on 2 cations at 1.83 Å, -1.03 e", "4 O on 3 cations at 1.97 Å, -1.21 e"]}, "cell_A": [[7.549, 0.0, 0.0], [1.887, 5.125, 0.0], [0.0, 0.0, 33.8]], "fractional_positions": {"O": "0.6801 0.2793 0.7931; 0.1801 0.2793 0.7931; 0.5329 0.8681 0.7738; 0.0329 0.8681 0.7738; 0.8538 0.5845 0.7516; 0.3538 0.5845 0.7516; 0.7121 0.1514 0.7229; 0.2121 0.1514 0.7229; 0.6023 0.5904 0.6909; 0.1023 0.5904 0.6909; 0.4574 0.1703 0.6635; 0.9574 0.1703 0.6635; 0.7803 0.8787 0.6472; 0.2803 0.8787 0.6472; 0.6366 0.4535 0.6203; 0.1366 0.4535 0.6202; 0.5295 0.8814 0.5868; 0.0295 0.8814 0.5868; 0.3861 0.4552 0.5601; 0.8861 0.4552 0.5601; 0.7085 0.1655 0.5435; 0.2085 0.1655 0.5435; 0.5654 0.7380 0.5169; 0.0654 0.7380 0.5169; 0.4588 0.1646 0.4831; 0.9588 0.1646 0.4831; 0.3157 0.7369 0.4565; 0.8157 0.7369 0.4565; 0.6382 0.4473 0.4399; 0.1382 0.4473 0.4399; 0.4947 0.0211 0.4132; 0.9947 0.0211 0.4132; 0.3877 0.4489 0.3797; 0.8877 0.4489 0.3797; 0.2440 0.0236 0.3528; 0.7440 0.0236 0.3528; 0.5668 0.7321 0.3366; 0.0668 0.7321 0.3366; 0.4219 0.3120 0.3091; 0.9219 0.3120 0.3091; 0.3121 0.7509 0.2771; 0.8121 0.7509 0.2771; 0.6704 0.3178 0.2484; 0.1704 0.3178 0.2484; 0.9914 0.0342 0.2262; 0.4914 0.0342 0.2262; 0.8442 0.6230 0.2069; 0.3442 0.6230 0.2069", "Ti": "0.7580 0.9677 0.7674; 0.2580 0.9677 0.7674; 0.6225 0.5095 0.7513; 0.1225 0.5095 0.7513; 0.6876 0.2495 0.6658; 0.1876 0.2495 0.6658; 0.5484 0.8061 0.6447; 0.0484 0.8061 0.6447; 0.6172 0.5308 0.5631; 0.1172 0.5308 0.5631; 0.4770 0.0916 0.5404; 0.9770 0.0916 0.5404; 0.5472 0.8109 0.4596; 0.0472 0.8109 0.4596; 0.4071 0.3717 0.4369; 0.9071 0.3717 0.4369; 0.4758 0.0964 0.3553; 0.9758 0.0964 0.3553; 0.3366 0.6529 0.3342; 0.8366 0.6529 0.3342; 0.9016 0.3928 0.2487; 0.4016 0.3928 0.2487; 0.2662 0.9346 0.2326; 0.7662 0.9346 0.2326"}}, "run_times": ["a crystal's r²SCAN+rVV10 relaxation in VASP, with steps from PET-MAD, 2 runs (6 atoms): 218 to 370 s each on 8 vCPUs (AMD EPYC, Intel Xeon).", "a search of the faces with the learned potential PET-MAD, 6 runs (36 to 72 atoms): 111 to 471 s each on 16 vCPUs (AMD EPYC, Intel Xeon).", "a film's r²SCAN+rVV10 relaxation in VASP, with steps from PET-MAD (36 atoms): 1,035 s on 16 vCPUs (AMD EPYC).", "a film's r²SCAN+rVV10 relaxation in VASP, with steps from PET-MAD (72 atoms): 1,272 s on 32 vCPUs (AMD EPYC).", "relaxations with the learned potential PET-MAD, 2 runs (36 to 72 atoms): 26 to 28 s each on 8 vCPUs (AMD EPYC, Intel Xeon).", "a film's single points in VASP, in r²SCAN+rVV10, r²SCAN, PBEsol and the LDA, with Bader's charges by critic2 (72 atoms): 2,190 s on 32 vCPUs (AMD EPYC).", "a film's one-shot HSE06 single point in VASP, after one in r²SCAN+rVV10 (72 atoms): 2,050 s on 16 vCPUs (Intel Xeon).", "a crystal's single points in VASP, in r²SCAN+rVV10, r²SCAN, PBEsol and the LDA, with Bader's charges by critic2, 3 runs (6 to 12 atoms): 170 to 302 s each on 8 vCPUs (AMD EPYC).", "a crystal's one-shot HSE06 single point in VASP, after one in r²SCAN+rVV10, 3 runs (6 to 12 atoms): 133 to 351 s each on 8 vCPUs (AMD EPYC, Intel Xeon)."]}